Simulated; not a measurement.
{"molecule": "WCl2Br2", "what": "The cross section and rate for the ionisation of dibromodichlorotungsten by electrons, with its polarisability, in the gas", "formula": "Br2Cl2W", "about": "Each species is calculated as one molecule in vacuum, in its lowest form found. Molecules are chosen to fill series, and some have never been made.", "series": ["The ions of MCl2Br2, in the gas", "The ions of WCl2X2, in the gas", "The ions of WClₙBr2, in the gas", "The ions of WCl₄₋ₙBrₙ, in the gas", "The ions of WCl2Brₙ, in the gas"], "method": {"structure": "The lowest form found of the neutral, a triplet, from starts that the learned potential OrbMol-v2 proposed. It was relaxed in ωB97X-D3(BJ), in PySCF.", "cross_section": "The binary-encounter-Bethe (BEB) model of Kim and Rudd (Phys. Rev. A 50, 3954), a formula with no fitted constant, on the binding and kinetic energies of Hartree–Fock orbitals from PySCF 2.15.1. Those are in def2-TZVP. The level with the largest share (86%) of the orbital that ωB97X-D3(BJ)'s ion lacks is moved to ωB97M-V's vertical ionisation energy, as is any that lies above that, and the others keep Hartree–Fock's energies, which are often too deep. The rates depend strongly on those levels, so they're rougher than the peak. It's the total over all the ions that a collision gives, but leaves out excitation followed by autoionisation. Orbitals of like energies are listed together. Atoms beyond Ne have that basis uncontracted, and SBKJC core potentials, after Huo and Kim (Chem. Phys. Lett. 319, 576). Ionisation from those cores is left out.", "on_G₀W₀'s_levels": "The same sum, on ωB97X-D3(BJ)'s orbitals in that basis, with their binding energies from PySCF's G₀W₀ (density-fitted, by analytic continuation), and with no level moved. Each estimates a band of the photoelectron spectrum, without spin–orbit coupling, though beyond about 20 eV a real band often breaks up into satellites. Levels that DFT puts deeper than 40 eV only keep DFT's energies, and are marked so. A level's make-up is Löwdin's, in the free atoms' orbitals. Each spin has levels of its own, which only roughly stand for the ion's multiplets.", "dipole_and_polarisability": "ωB97M-V without its VV10 term, in PySCF, with all electrons in x2c-TZVPPall and diffuse functions. The polarisability is the electronic part alone, from the dipole in small static fields."}, "checks_against_measurements": ["On 1 measured peak cross section of a transition metal's compound, BEB on Hartree–Fock's levels is off by 0.30 Å² (2.0%), but that is too few to judge. BEB on G₀W₀'s levels is off by 9.7%.", "The rates, and the cross sections away from the peak, aren't checked.", "On 23 measured first photoelectron bands of transition metals' compounds (mostly closed shells), G₀W₀ is off by a mean of 0.25 eV (2.6%) and at most 0.7 eV, which passes the limit of 5% that was set beforehand. Their deeper levels aren't checked.", "On 16 measured polarisabilities (of hydrides, halides, three metallocenes and OsO4), ωB97M-V is off by a mean of 0.31 Å³ (3.6%), which passes the limit of 6% that was set beforehand, as do its trends. It had no case like this one, so this counts as unchecked."], "vertical_ionisation_energy_eV": {"ωB97M-V": 8.33, "PBE0-D3(BJ)": 8.14, "r²SCAN-D4": 7.97, "B2GP-PLYP-D3(BJ)": 7.92, "CCSD(T)": 8.08}, "Hartree–Fock_orbitals_[binding_eV,kinetic_eV,electrons]": [[10.3, 37.1, 2, "moved to the ionisation energy"], [11.7, 19.0, 1], [12.1, 19.3, 3], [12.5, 19.2, 1], [12.5, 23.4, 1], [12.8, 17.3, 1], [13.5, 21.6, 4], [13.9, 22.1, 3], [14.0, 23.3, 1], [14.4, 23.3, 3], [15.2, 28.0, 2], [15.6, 24.0, 2], [16.0, 31.5, 2], [28.5, 14.3, 4], [30.1, 15.7, 4], [55.0, 50.2, 3], [58.5, 49.5, 3], [95.8, 37.0, 1], [98.2, 36.4, 1]], "BEB_cross_section_Å²": {"10 eV": 0.316, "12 eV": 0.705, "15 eV": 2.6, "20 eV": 7.17, "30 eV": 12.8, "50 eV": 17.1, "70 eV": 17.7, "100 eV": 16.9, "200 eV": 13.0, "500 eV": 7.48, "1000 eV": 4.49}, "its_peak": {"eV": 68, "Å²": 17.7}, "BEB_rate_coefficient_for_Maxwellian_electrons_m³_per_s": {"kT = 2 eV": {"value": 5.2e-16, "with_the_methods'_highest_and_lowest_ionisation_energies": [5.2e-16, 6.2e-16]}, "kT = 3 eV": {"value": 3.9e-15, "with_the_methods'_highest_and_lowest_ionisation_energies": [3.9e-15, 4.3e-15]}, "kT = 5 eV": {"value": 2.5e-14, "with_the_methods'_highest_and_lowest_ionisation_energies": [2.5e-14, 2.7e-14]}, "kT = 10 eV": {"value": 1.3e-13, "with_the_methods'_highest_and_lowest_ionisation_energies": [1.3e-13, 1.3e-13]}}, "on_G₀W₀'s_levels": {"G₀W₀_levels_[binding_eV,kinetic_eV,electrons,make-up]": [[8.3, 41.6, 2, "50% W 5d, 29% Br 4p"], [10.9, 19.4, 1, "91% Br 4p"], [11.3, 20.1, 3, "77% Br 4p, 22% Cl 3p"], [11.6, 21.1, 2, "63% Br 4p, 34% Cl 3p"], [12.0, 18.1, 1, "80% Br 4p"], [12.3, 20.1, 1, "60% Br 4p, 33% Cl 3p"], [12.5, 21.6, 3, "68% Cl 3p, 28% Br 4p"], [12.8, 22.2, 3, "56% Cl 3p, 30% Br 4p"], [13.1, 23.9, 2, "43% Br 4p, 30% Cl 3p"], [13.2, 24.7, 2, "51% Br 4p, 26% W 5d"], [13.5, 26.5, 1, "44% W 5d, 41% Cl 3p"], [13.7, 27.2, 2, "60% Cl 3p, 30% W 5d"], [14.0, 28.8, 1, "71% Cl 3p, 23% W 5d"], [14.4, 23.9, 2, "72% Cl 3p"], [24.3, 14.6, 4, "90% Br 4s"], [25.2, 15.7, 4, "88% Cl 3s"], [50.2, 50.1, 3, "98% W 5p", "DFT's"], [51.6, 49.8, 3, "99% W 5p", "DFT's"], [86.7, 37.2, 2, "98% W 5s", "DFT's"]], "BEB_cross_section_Å²": {"10 eV": 0.308, "12 eV": 0.913, "15 eV": 3.91, "20 eV": 9.18, "30 eV": 15.5, "50 eV": 19.9, "70 eV": 20.4, "100 eV": 19.2, "200 eV": 14.7, "500 eV": 8.33, "1000 eV": 4.98}, "its_peak": {"eV": 65, "Å²": 20.4}, "BEB_rate_coefficient_for_Maxwellian_electrons_m³_per_s": {"kT = 2 eV": 6.7e-16, "kT = 3 eV": 5.2e-15, "kT = 5 eV": 3.2e-14, "kT = 10 eV": 1.6e-13}, "agreement": "Its first level, at 8.27 eV, is 1% below ωB97M-V's vertical ionisation energy without its spin–orbit shift. Its peak is 15% above that on Hartree–Fock's levels, and its rate at kT = 3 eV is 32% above theirs."}, "in_ωB97M-V": {"dipole_moment_D": 0.05, "mean_polarisability_Å³": 17.7}, "atoms_in_ωB97X-D3(BJ)_Å": "W 0.000 0.000 0.000; Cl 0.462 -2.037 -0.812; Cl -2.191 0.220 0.416; Br 0.681 1.656 -1.570; Br 1.231 0.357 2.007", "run_times": ["ωB97X-D3(BJ) relaxations of a neutral species, with its vibrations, and its single points in four functionals and with spin–orbit coupling, and its ions at that structure, its Hartree–Fock orbitals and its dipole in small fields, in PySCF (5 atoms): 2,756 s on 8 vCPUs (AMD EPYC).", "ωB97X-D3(BJ) single points of a neutral and its cation, with the neutral's Hartree–Fock orbitals and G0W0 levels, in PySCF (5 atoms): 122 s on 8 vCPUs (AMD EPYC)."]}